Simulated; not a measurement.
{"formula": "NaCaAlSi2O7", "space_group": "Cmm2", "property": "spin–orbit splittings at the band edges", "method": {"name": "r²SCAN with spin–orbit coupling", "program": "dft", "known_error": "In our tests on 11 semiconductors with no atom heavier than tellurium, r²SCAN's split-off energies were typically 5% under the measured ones (in Carrier and Wei, arXiv:cond-mat/0403409), while its gaps are usually too narrow, and its spin splittings have had only one test against measurement (Sakano et al., arXiv:1205.3005)."}, "notes": ["The bands, and so the gap, were made self-consistent with spin–orbit coupling, with no atom moved.", "Coordinates of k are in the reciprocal axes of the conventional cell.", "The remaining notes are on the crystal's structure and ground state.", "The gap in r²SCAN is typically 20 to 30% too narrow, by our tests."], "values": {"r²SCAN_gap_without_the_coupling_eV": 5.4, "r²SCAN_gap_with_the_coupling_eV": 5.4, "valence_top_at": "near k = (0.33, 0, 0.5)", "conduction_bottom_at": "Γ", "valence_spin_splitting_meV": 1, "conduction_spin_splitting_meV": 0, "conduction_spin_splitting_coefficient_α_eV_Å": "under 0.05"}, "structure": {"cell": {"a": 10.757, "b": 10.822, "c": 5.039}, "sites": [["Na", "4d", 0.1568, 0, 0], ["Ca", "4e", 0, 0.3379, 0.031], ["Al", "4c", 0.25, 0.25, 0.5154], ["Si", "4d", 0.3576, 0, 0.5646], ["Si", "4e", 0, 0.143, 0.4703], ["O", "2a", 0, 0, 0.3608], ["O", "2b", 0, 0.5, 0.6989], ["O", "4d", 0.3651, 0, 0.2494], ["O", "4e", 0, 0.1554, 0.7833], ["O", "8f", 0.1198, 0.2084, 0.324], ["O", "8f", 0.2042, 0.3786, 0.7034]], "relaxed_in": "r²SCAN", "starting_structure": "a calculated one from the Materials Project"}, "ground_state": {"method": "r²SCAN", "program": "dft", "energy_above_hull_meV_per_atom": 5, "magnetic_order": "none"}, "notes_on_the_results": {"notes": ["Without the coupling, neither edge is a threefold level that lies clear of the other bands, so no split-off energy is given.", "Spins at the valence edge: the band's two branches lie 1.2 meV apart. The edge lies 0.195 Å⁻¹ from the zone-boundary point k = (0, 0, 0.5), where time reversal makes them meet, and 4.3 meV higher than the band there. That is more than the splitting, so the edge has been moved by something else, and no linear coefficient describes it.", "Spins at the conduction edge: the band's two branches lie within 1 meV of each other. Near Γ they have no splitting that is linear in k, or one with a coefficient under 0.05 eV Å."]}, "run_times": {"this_property": ["r²SCAN+SOC single point with band energies (24 atoms, 45 k-points, with a search for the band edges over many further k-points): 45 s on 16 vCPUs (AMD EPYC)."]}}